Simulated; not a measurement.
{"formula": "Y2Rh3IrSi4", "space_group": "P-4m2", "property": "electric field gradients and quadrupole couplings", "method": {"name": "r²SCAN", "program": "dft", "known_error": "In our tests on 74 crystals, 83 quadrupole couplings of various elements lay typically 10% from the measured ones, and within 25% four times in five, though small ones can be far off."}, "notes": ["Spin–orbit coupling is left out, which can move the gradients at and beside Ir. In our tests it moved some heavy elements' by next to nothing, and Bi's in Bi₂Se₃ by over half."], "caution": "Some of these results are doubtful; see the notes after them.", "values": {"sites": null}, "structure": {"cell": {"a": 4.046, "c": 9.946}, "sites": [["Y", "2g", 0, 0.5, 0.2504], ["Rh", "1a", 0, 0, 0], ["Rh", "1b", 0.5, 0.5, 0], ["Rh", "1c", 0.5, 0.5, 0.5], ["Ir", "1d", 0, 0, 0.5], ["Si", "2g", 0, 0.5, 0.6278], ["Si", "2g", 0, 0.5, 0.873]], "relaxed_in": "r²SCAN", "starting_structure": "a guess, made by putting other elements into another crystal's structure, and relaxing or resizing it with learned potentials"}, "ground_state": {"method": "r²SCAN", "program": "dft", "energy_above_hull_meV_per_atom": 0, "magnetic_order": "none"}, "notes_on_the_results": {"notes": ["The gradients are for atoms at rest. Vzz is the tensor's principal value of largest size, in 10²¹ V/m², and η its asymmetry. C_Q is the size of eQVzz/h, for ¹⁹¹Ir, which has spin 3/2 and Q = +816 mb (Stone, IAEA, INDC(NDS)-0833, 2021). A site's number counts its element's sites in the structure's order. None is given as a value, since a gradient at Ir didn't settle.", "The gradient at Ir didn't settle, since its Vzz of about −0.53 changes by 0.15 on a coarser mesh of k-points.", "Vzz at other sites: Y −3.40, Rh1 −1.85, Rh2 −1.51, Rh3 −1.35, Si1 +0.60 (with η = 1.00, so of unsure sign), Si2 +0.71.", "At another element's site that isn't called unsure, a coarser mesh of k-points may change the gradient by up to a quarter, or by 0.04 × 10²¹ V/m² where it is small."]}, "run_times": {"this_property": ["r²SCAN single point with electric field gradients (10 atoms, 2,352 k-points, 800 eV cutoff): 49 s on 16 vCPUs (AMD EPYC).", "r²SCAN single point with electric field gradients (10 atoms, 1,152 k-points, 800 eV cutoff): 1.9 min on 4 vCPUs (AMD EPYC).", "Together these used 20 vCPU-minutes."]}}